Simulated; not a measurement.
{"formula": "Ag2FeI4", "space_group": "I-42m", "property": "relaxed structure and formation energy", "method": {"name": "r²SCAN+U+rVV10 (U = 2.5 eV on Fe)", "program": "our DFT code", "known_error": "On oxides and halides with a U in our tests, it missed measured formation enthalpies by 0.03 eV per atom and volumes by 2% on average. Its competing phases and elements may have used any of our builds. Put on one zero, their energies agreed within 0.13 meV per atom in nine of ten, but about one magnetic run in fifty ended in another state."}, "notes": ["A learned potential took the relaxation's first steps, and DFT finished it. No distortion of lower symmetry was looked for, except any that an order of spins or orbitals brings, so the crystal may be unstable against one.", "The values with spin–orbit coupling rest on a further run, with no atom moved and the spins started along c. All the others leave it out. In our tests on six compounds, our DFT code and VASP differed by 0.01 eV per atom on average in the coupling's effect on the formation energy.", "The hull is built from a list of measured and predicted phases of these elements, in the same method. Most of those were relaxed by a learned potential and then loosely by DFT, which in a few left the potential's cell as it was.", "The energies of the metals with a U, and of O₂, F₂ and Cl₂, each have a shift that is fitted to measured formation enthalpies.", "The formation energy is relative to fcc Ag, Fe's fitted energy and solid I₂.", "Our list of phases has no other structure of this formula, so none was compared.", "Its gap is called direct or indirect in the zone of the magnetic cell, which is twice as large as the crystal's primitive cell and folds its bands.", "In our tests on five chlorides and bromides, the gap in r²SCAN with a U was up to 1.5 eV too narrow.", "With spin–orbit coupling a gap in r²SCAN+U+rVV10 is usually too narrow, so it needn't be nearer the real one than the gap without.", "r²SCAN+U+rVV10 can choose the wrong magnetic order, or give one to a crystal that really has none."], "caution": "Some of these results are doubtful; see the notes after them.", "values": {"formation_energy_eV_per_atom": -0.308, "energy_above_hull_meV_per_atom": 30, "band_gap_eV": 2.12, "gap_is_direct": false, "least_direct_gap_eV": 2.14, "density_g_per_cm3": 5.18, "volume_Å3_per_atom": 35.69, "magnetic_order": "antiferromagnetic", "kind_of_order_is_decided_in_this_method": true, "net_moment_μB_per_formula_unit": 0.0, "formation_energy_with_spin_orbit_eV_per_atom": -0.292, "band_gap_with_spin_orbit_eV": 1.94, "dimensions_of_bonding": 3, "is_polar": false, "nearest_neighbours_Å": {"Fe–I": 2.66, "Ag–I": 2.82}, "neighbours": {"Ag": "4 I at 2.82 Å [AgI₄ tetrahedron]", "Fe": "4 I at 2.66 Å [FeI₄ tetrahedron, angles 106 to 117°]", "I": "1 Fe at 2.66 Å and 2 Ag at 2.82 Å"}, "lowest_mixture_of_other_formulas": [{"formula": "AgI", "space_group": "P6_3mc", "share_of_atoms": 0.571, "formation_energy_eV_per_atom": -0.269, "structure_is_from": "the Materials Project"}, {"formula": "FeI2", "space_group": "C2/m", "share_of_atoms": 0.429, "formation_energy_eV_per_atom": -0.431, "structure_is_from": "the Materials Project"}], "energy_above_that_mixture_meV_per_atom": 30}, "structure": {"cell": {"a": 6.346, "c": 12.406}, "sites": [["Ag", "4d", 0, 0.5, 0.25], ["Fe", "2a", 0, 0, 0], ["I", "8i", 0.2527, 0.2527, 0.1128]], "relaxed_in": "r²SCAN+U+rVV10 (U = 2.5 eV on Fe)", "before_relaxation": {"source": "a calculated one, made by putting other elements into a structure from the Materials Project or the Crystallography Open Database and relaxing it with the learned potential PET-OMat", "space_group": "I-42m", "cell": {"a": 6.606, "c": 12.268}, "sites": [["Ag", "4d", 0, 0.5, 0.25], ["Fe", "2a", 0, 0, 0], ["I", "8i", 0.2379, 0.2379, 0.1155]]}}, "notes_on_the_results": {"notes": ["Through its 4 I, Ag shares corners with 4 Ag (Ag–I–Ag 106°) and 4 Fe. Through its 4 I, Fe shares corners with 8 Ag.", "Occupations of the d shells' natural orbitals, out of 1 for each spin, with U = 2.5 eV on Fe: Fe, majority 1.00 × 5 and minority 0.98, 0.11 × 2, 0.08, 0.05.", "The electrons with a U may settle in several states, and this is the lowest that a search found in this cell."]}, "run_times": {"relaxation_and_ground_state": ["Our DFT code, r²SCAN+U+rVV10 single point, 10 runs (spin-polarised): from 15 s (7 atoms, 36 k-points, light settings) to 68 s (14 atoms, 32 k-points, light settings) on 4 vCPUs (Intel Xeon), summing to 5.3 min.", "Our DFT code, r²SCAN+U+rVV10 single point (14 atoms, 32 k-points, spin-polarised, light settings): 14 s on 16 vCPUs (Intel Xeon).", "Our DFT code, r²SCAN+U+rVV10 search for the lowest filling of the orbitals, 2 runs (spin-polarised, light settings): 47 s (7 atoms, 16 k-points) and 59 s (14 atoms, 9 k-points) on 4 vCPUs (Intel Xeon).", "Our DFT code, r²SCAN+U+rVV10 relaxation (7 atoms, 32 k-points, spin-polarised, 7 steps): 56 s on 4 vCPUs (Intel Xeon).", "Our DFT code, r²SCAN+U+rVV10 relaxation, 4 runs (spin-polarised, 2 steps): from 15 s (7 atoms, 147 k-points) to 1.7 min (14 atoms, 108 k-points) on 16 vCPUs (Intel Xeon), summing to 3.0 min.", "Our DFT code, r²SCAN+U+rVV10 single point (7 atoms, 36 k-points, light settings): 27 s on 4 vCPUs (Intel Xeon).", "Our DFT code, r²SCAN+U+rVV10 single point with band energies, 5 runs (14 atoms, spin-polarised): from 21 s (15 k-points, bands at 10 k-points) to 2.0 min (108 k-points, bands at 65 k-points) on 16 vCPUs (Intel Xeon), summing to 5.5 min.", "Our DFT code, r²SCAN+U+rVV10+SOC single point with band energies, 2 runs (14 atoms, 15 k-points): 68 s (bands at 10 k-points) and 1.7 min (with a search for the band edges over many further k-points) on 16 vCPUs (Intel Xeon).", "Together these used 3.7 vCPU-hours."]}}